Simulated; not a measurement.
{"fragment": "CCHC", "formula": "C3H", "face": "Ir(100)", "about": "Part of a network of reactions for the thermal atomic layer deposition of Ir on itself. The slab was cut from the crystal at rev-vdW-DF2's lattice (a = 3.859 Å), and is 7.7 Å thick, with its lowest 60% of atoms held. In rev-vdW-DF2 its surface energy is 22% above that of the lowest face that was tried, (111). In rev-vdW-DF2's tests of this slab with Cl, CO and an adatom, a finer k-mesh than the energies' moved an energy of adsorption by up to 0.009 eV (0.5%), a wider cell (where the site was the same) by 0.02 eV (0.9%), and more held layers by 0.06 eV (3.3%), where the percentages are of those energies' mean size. This face is as it was cut. A real clean Ir(100) takes on a denser, nearly hexagonal top layer, which many adsorbates undo, and which wasn't calculated.", "method": "Plane-wave PAW DFT. rev-vdW-DF2 made the structures and vibrations, from starts that learned potentials proposed, and r²SCAN+rVV10, optB88-vdW and RPBE are single points on those structures. optB88-vdW is close kin to rev-vdW-DF2, so their agreement shows little, and RPBE has no dispersion, so it binds large fragments too weakly. A star marks what is adsorbed. Each fragment is alone in its cell on a clean face, where a film that grows is crowded and rough. Energies are electronic, with no zero-point energy unless they say so. The slab is Ir80, with its lowest 48 atoms held, in a cell of 1.19 nm² by 25 Å, with a dipole correction. Its k-mesh is 2×2 shifted for structures and 3×3 shifted for energies, which are extrapolated from a Gaussian smearing of 0.2 eV. Each energy had a search for lower electronic states. rev-vdW-DF2's also tested for a magnet, and the other methods have spin only where it found one. Free molecules and solids were relaxed in rev-vdW-DF2 too, in cells and meshes of their own, and each method has one cutoff for them and the slab. Atoms count as bonded within 1.22 times the sum of their covalent radii plus 0.1 Å, and hollows of different stacking aren't told apart. Wavenumbers are with the slab held still, so by the reduced mass the stretch of a bond to one of its atoms is too low, by up to about half where that atom is much the lighter.", "search": "The learned potential PET-MAD relaxed 112 starts, which were made by docking it at random sites. It then tried 64 changes to the lowest. Another learned potential relaxed 144 more starts. DFT relaxed 4 of the proposed structures.", "known_errors": ["Against 9 binding energies of H, O and small molecules on Ru, Rh and Ir, derived from measurements, the mean absolute error was 0.33 eV (29% of the mean size) in rev-vdW-DF2, 0.49 (43%) in r²SCAN+rVV10, 0.33 (29%) in optB88-vdW and 0.29 (25%) in RPBE. In rev-vdW-DF2, all of them were too strong. RPBE's error is mostly that of NH₃ and two alkanes, which it binds too weakly or not at all. In rev-vdW-DF2, 7 differences between them of over 0.2 eV (0.61 on average) were 25% off, and 100% had the right sign. So rev-vdW-DF2 missed our pass mark (0.2 eV and 25%, with differences under 50% off and 85% right in sign). Trends between faces are barely tested. No measured case had a halogen, a precursor or a large ligand, or was on Mo or a compound.", "A random 75 early fragments were searched again, about three times as hard and from another seed. In rev-vdW-DF2 that found a state over 0.1 eV lower (3% of a mean formation energy) in 6 of them, by at most 0.8 eV. The larger ones among them had had about 50 to 65 starts on PET-MAD, where later ones have 112."], "first_starts_that_became_something_else_on_PET-MAD": {"CHCC*": 2}, "formation_energy_eV": {"reaction": "3 CH4(g) → CCHC* + 5.5 H2(g)", "rev-vdW-DF2": 3.81, "r²SCAN+rVV10": 4.09, "optB88-vdW": 3.87, "RPBE": 4.81, "range": "1.00 eV, 24% of their mean size (0.28 eV without RPBE)", "signs": "agree"}, "in_rev-vdW-DF2": {"bonded": "C to 2 Ir (×2)", "bonds_to_the_slab_Å": {"C1–Ir(s)": [1.92, 1.97], "C4–Ir(s)": [1.92, 1.97]}, "own_bonds_Å": {"C1–C2": 1.42, "C2–H3": 1.09, "C2–C4": 1.43}, "bader_charge_e": -0.53, "bader_charges_e": {"C1": -0.3, "C2": -0.04, "H3": 0.12, "C4": -0.3}, "work_function_eV": {"clean": 5.81, "with_it": 5.42}, "d_band_centre_of_the_bonded_atoms_when_clean_eV": -2.02, "largest_move_of_a_slab_atom_Å": 0.17, "wavenumbers_cm-1": "163 204 450 462 534 536 561 741 1091 1180 1187 3094", "poses_and_their_eV_above_it_on_the_structures_mesh": [["C to 2 Ir (×2)", 0.0], ["C to 4 Ir (×2); C to 2 Ir", 0.12], ["C to 2 Ir (×2); C to 1 Ir", 0.18]], "structure_Å": "C1 0.00 0.00 1.41; C2 -0.48 -1.15 2.10; H3 -1.08 -1.15 3.01; C4 0.00 -2.30 1.41; Ir(s) -1.47 0.27 0.13; Ir(s) 1.41 0.25 0.13; Ir(s) -1.47 -2.57 0.13; Ir(s) 1.41 -2.55 0.13"}, "run_times": ["a search for a fragment's poses with the learned potential PET-MAD (84 atoms): 591 s on 16 vCPUs (Intel Xeon).", "relaxations with a learned potential, and not DFT (84 atoms): 16 s on one shared H100.", "rev-vdW-DF2 relaxation of a slab, 5 runs (80 to 84 atoms): 58 to 253 s each on 16 vCPUs (AMD EPYC, Intel Xeon).", "rev-vdW-DF2 single point on a slab, with a search for lower electronic states, 3 runs (80 to 84 atoms): 29 to 1,150 s each on 16 vCPUs (AMD EPYC, Intel Xeon).", "r²SCAN+rVV10 single point on a slab, with a search for lower electronic states, 2 runs (80 to 84 atoms): 193 to 350 s each on 16 vCPUs (AMD EPYC).", "optB88-vdW single point on a slab, with a search for lower electronic states, 2 runs (80 to 84 atoms): 49 to 55 s each on 16 vCPUs (AMD EPYC).", "RPBE single point on a slab, with a search for lower electronic states, 2 runs (80 to 84 atoms): 53 to 56 s each on 16 vCPUs (AMD EPYC).", "rev-vdW-DF2 force constants of an adsorbate by finite differences in the DFT code (84 atoms): 502 s on 16 vCPUs (AMD EPYC)."]}